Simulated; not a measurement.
{"formula": "MgZn7O8", "space_group": "P3m1", "property": "point defect", "of": {"defect": "F on O's site", "site": ["O", "1a", 0, 0, 0.3792]}, "method": {"name": "HSE06 supercell at one k-point, with the atoms held where r²SCAN left them after a search in PBEsol, and corrected for its size", "program": "VASP 6.6.1, with our DFT code for the band gap and the permittivities, and pydefect 0.10.1 for the correction", "known_error": "Twenty donors' levels were 0.13 eV from measured ones on average, but the eight deeper than 0.1 eV were 0.3 off and the worst 1.2."}, "notes": ["Only the nearest neighbours are listed, so longer bonds may be left out.", "The remaining notes are on the crystal's structure and ground state.", "The gap of an oxide of Zn, Cd, In or tetravalent Sn in r²SCAN is often half the real one."], "caution": "Some of these results are doubtful; see the notes after them.", "values": {"host_band_gap_eV": 2.82, "stable_charges": [1, 0], "transition_levels": [{"charges": "+1/0", "above_valence_band_eV": 2.77, "below_conduction_band_eV": 0.04, "kind": "shallow donor"}]}, "structure": {"cell": {"a": 6.478, "c": 5.199}, "sites": [["Mg", "1a", 0, 0, 0], ["Zn", "1b", "1/3", "2/3", 0.4987], ["Zn", "3d", 0.5007, 0.4993, 0.998], ["Zn", "3d", 0.8332, 0.1668, 0.5005], ["O", "1a", 0, 0, 0.3792], ["O", "1b", "1/3", "2/3", 0.8799], ["O", "3d", 0.5001, 0.4999, 0.3796], ["O", "3d", 0.8342, 0.1658, 0.8809]], "relaxed_in": "r²SCAN", "starting_structure": "a calculated one from the Materials Project"}, "ground_state": {"method": "r²SCAN", "program": "our DFT code", "energy_above_hull_meV_per_atom": 12, "magnetic_order": "none"}, "notes_on_the_results": {"notes": ["Charges from +1 to −1 were calculated, in a supercell of 96 atoms whose images lie 10.4 Å apart. There, at one mean-value k-point, away from Γ, VASP relaxed eleven defect structures with PBEsol, and then, with r²SCAN, the best at each charge that the defect held. A relaxation stops, often at its first step in the second functional, once it is predicted to gain under 4 meV more in the first or 8 meV in the second, and that gain is counted. One that runs out of steps may have up to 50 meV left. The size correction (after Kumagai and Oba) uses a static permittivity of 8.2 to 9.1 by axis. Of three sites it is on the one that is lowest at a charge of +1, by 0.04 and 0.05 eV in PBEsol. Its other charges were started only there, and on another site its levels may differ. Of the four sites that O has, only three were calculated.", "VASP then ran HSE06 on two of the defect's structures and on the perfect cell, with the atoms held. Those are the states that were stable in r²SCAN or might become so, and the hybrid hasn't tested any other charge. The valence-band top is the perfect cell's highest level, moved by r²SCAN's step from its k-point to the true top, and the gap of 2.8 eV is HSE06's by our DFT code.", "As the Fermi level rises through the gap, the defect's charge goes from +1 to 0. (+1/0) is shallow: no deeper state of its electron was found, and a hydrogen-like model with a calculated band mass of 0.23 free-electron masses binds it by roughly 0.044 eV. No negative state was found to be stable in the gap.", "Counting from the valence-band top, the study from r²SCAN's energies, in the same gap, has (+1/0) shallow, about 0.044 eV from the conduction-band bottom by a hydrogen-like model.", "At a charge of +1, it has 1 Mg at 2.00 Å and 3 Zn at 2.22 Å, where O had 1 Mg at 1.97 Å and 3 Zn at 1.97 Å.", "In HSE06 some of the charge is in a band at a charge of 0, so that state is left out.", "At a charge of −1 the extra electrons spread widely from each of the search's usual starting structures that settled in PBEsol, whose conduction band lies too low. So four distorted starting structures were relaxed again at a k-point where that band lies 1.14 eV higher. The lowest structure that kept those electrons localised was relaxed in r²SCAN at the usual k-point, and kept them there too.", "These further numbers aren't settled. A state at a charge of 0 isn't counted, since some of the charge is in a band. If it is counted, then by HSE06's own states, at +1 and 0, (+1/0) lies 0.30 eV inside the conduction band. The energy of so spread an electron depends on the cell. At its one k-point, the perfect crystal's lowest empty level lies 0.69 eV above the conduction-band bottom, and the electron gains up to 0.12 eV by exchange with itself.", "A shallow level's depth isn't the hybrid's own, since the model takes its mass and permittivity from the study in r²SCAN. HSE06 often makes so wide a gap too narrow, by a few tenths of an eV or, in the widest, by over 2 eV, so levels may lie further from one edge or both than is given, and one just inside the true gap may be missed."]}, "run_times": {"this_property": ["Our DFT code, r²SCAN single point (16 atoms, 60 k-points): 10 s on 4 vCPUs (Intel Xeon 6975P-C).", "Our DFT code, HSE06 single point (16 atoms, 60 k-points): 25 s on 16 vCPUs (AMD EPYC).", "Our DFT code, r²SCAN single point with band energies (16 atoms, 150 k-points, bands at 4 k-points): 10 s on 4 vCPUs (AMD EPYC).", "Our DFT code, r²SCAN DFPT Γ-point phonons, permittivity and Born charges with their ground state (16 atoms, 150 k-points, further k-points of its own for the field's response): 1.8 min on 16 vCPUs (Intel Xeon).", "pydefect, finite-size charge corrections, 12 runs: 2 to 4 s each on 4 vCPUs (AMD EPYC), summing to 36 s.", "Its runs, timed or not, include those on the perfect crystal, and the semilocal search for the defect's structures."]}}